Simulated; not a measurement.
{"formula": "HfZnGa", "space_group": "P-6m2", "property": "Bader charges", "method": {"name": "r²SCAN, with Bader's analysis of the density", "program": "our DFT code", "known_error": "In our tests on over 100 crystals, our DFT code's and VASP's mean charges of an element differed by 0.01 e in the median, and by about 0.3 e at most, in perchlorates, where our DFT code's match a calculation with all the electrons."}, "notes": ["A Bader charge is not an oxidation state: in a salt it's usually smaller, and in an alloy it also counts how the atoms share the space.", "Our own script averages the atoms' charges, and gives any maximum of the density on a bond between two like atoms of a non-metal or metalloid to those atoms.", "Electrons between the atoms, as in an electride, count as an atom's unless the density has a maximum there.", "The values leave out spin–orbit coupling."], "structure": {"cell": {"a": 4.253, "c": 3.173}, "sites": [["Hf", "1a", 0, 0, 0], ["Zn", "1d", "1/3", "2/3", 0.5], ["Ga", "1f", "2/3", "1/3", 0.5]], "relaxed_in": "r²SCAN", "starting_structure": "a calculated one from the Alexandria database"}, "values": {"mean_charges_e": {"Hf": 1.32, "Zn": -0.56, "Ga": -0.76}, "mean_basin_volumes_Å3": {"Hf": 15.4, "Zn": 16.1, "Ga": 18.1}}, "ground_state": {"method": "r²SCAN", "program": "our DFT code", "energy_above_hull_meV_per_atom": 22, "magnetic_order": "none"}, "run_times": {"this_property": ["Our DFT code, r²SCAN single point with Bader charges (3 atoms, 5,376 k-points): 20 s on 4 vCPUs (AMD EPYC)."]}}